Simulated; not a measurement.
{"formula": "SrPtSn", "space_group": "Pnma", "property": "Mössbauer parameters", "of": {"nucleus": "119Sn"}, "method": {"name": "r²SCAN", "program": "dft", "known_error": "In our tests its isomer shifts missed 27 measured ones by 0.12 mm/s on average, and its splittings were typically a quarter off, and too large for tin(II)."}, "notes": ["The parameters are for atoms at rest. The splitting has the sign of eQVzz, for the excited nucleus's tabulated quadrupole moment Q of −132 mb (Stone, IAEA, INDC(NDS)-0833, 2021).", "The isomer shift is against CaSnO₃ or SnO₂, from the density at the nucleus by a straight line that is fitted to measured shifts. How well it ranks similar crystals hasn't been tested.", "Spin–orbit coupling is left out, which can move the gradients at and beside Pt and Sn. In our tests it moved some heavy elements' by next to nothing, and Bi's in Bi₂Se₃ by over half.", "Where the asymmetry is near 1, the signs and Vzz's axis say little."], "caution": "The crystal's structure or ground state is in some doubt; see the notes after the results.", "structure": {"cell": {"a": 7.699, "b": 4.739, "c": 8.023}, "sites": [["Sr", "4c", 0.0201, 0.25, 0.1826], ["Pt", "4c", 0.2999, 0.25, 0.8939], ["Sn", "4c", 0.1626, 0.25, 0.5755]], "relaxed_in": "r²SCAN", "starting_structure": "a measured one from the Crystallography Open Database"}, "values": {"sites": {"Sn": {"isomer_shift_mm_per_s": 1.84, "quadrupole_splitting_mm_per_s": -0.67, "Vzz_1e21_V_per_m2": 7.21, "asymmetry": 0.87, "Vzz_axis": "at 55° to its shortest bond (to Pt)"}}}, "ground_state": {"method": "r²SCAN", "program": "dft", "energy_above_hull_meV_per_atom": 0, "magnetic_order": "none"}, "notes_on_the_results": {"notes": ["By Löwdin's projections, Sn's valence shell holds 1.34 s and 2.79 p electrons, of which the p orbital along the axis of Vzz holds 0.88 electrons, and the two across it 0.96 each on average. These counts move charge from anions to cations, so they compare only between sites with like neighbours, and to about 0.03 electron. So small an imbalance says little about the gradient. In a few test crystals an s electron was worth about +3.6 mm/s of shift, and a p electron −0.4.", "The remaining notes are on the crystal's structure and ground state.", "Learned potentials relaxed some other structures of this formula and put them higher, and DFT didn't calculate them, so one may still be lower."]}, "run_times": {"this_property": ["r²SCAN single point with electric field gradients, 2 runs (12 atoms): 25 s (320 k-points) and 26 s (648 k-points) on 16 vCPUs.", "r²SCAN single point (12 atoms, 320 k-points): 11 s on 16 vCPUs (AMD EPYC).", "Together these used 17 vCPU-minutes."]}}